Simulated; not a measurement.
{"film": "hydrogenated amorphous silicon carbonitride (SiCN:H) with 21% H", "guest": "Nb", "method": "Plane-wave PAW DFT in our DFT code, at Γ, in fixed periodic cells with one added atom of the guest. Many starts were proposed by a learned potential, and r²SCAN found every structure here, with a cutoff of 330 eV, coarse grids and a held total spin. Energies are single points at those structures, with a free spin and the program's search for lower electronic states, in r²SCAN, r²SCAN+rVV10 and PBEsol at 570 eV, and in HSE06 and DD-PBE0 at 510 eV. (The cutoffs are smooth, and the program's warnings quote their upper ends, 10% higher.) Another method may prefer another site, spin or path than r²SCAN's. DD-PBE0 is PBE0 with 1/ε∞ of exact exchange, here 0.23. A full shell with a wide gap was tested for a magnetic state only in r²SCAN. There is no spin–orbit coupling, and no thermal or zero-point term. A cell's highest filled and lowest empty Kohn–Sham levels are given where they lie at the guest, shifted for its images, which can put them outside the gap.", "cells": "The film is modelled by 5 periodic cells, with no surface, which were chosen from 12 for a low energy and a wide gap. Each was built from chosen groups, with no dangling bond, by Wooten, Winer and Weaire's bond switching on our own rough springs, at a chosen 2.35 g/cm³, so its chemistry is assumed, and a deposited film has more defects. The learned potential PET-MAD-S 1.6 then relaxed each, with or without a brief anneal, and kept whichever of 60 or more local disturbances lowered it, and r²SCAN+rVV10 relaxed it to zero stress. This record uses 2 of them. Once relaxed, the first has one twofold N.", "check_against_measurements": "We found no measured energy of solution or charge level to check these against. Ten ions' bonds in silica, two silicate glasses and As₂Se₃ were a mean of 3.7% from those in X-ray absorption, and mostly too long, which missed our mark of 3%. The measured ions have compensating charges nearby, which these lack, and six are in a glass of another composition.", "known_errors": "Cells scatter by a median 0.14 eV, and in 10 trials another seed's first search moved the stablest energy by a mean of 0.15 eV (each about 6% of a typical one), and at worst by 0.65 eV. In cells four times as large, 9 energies at charge +1 moved by a mean of 0.02 eV (about 1%), 16 at +2 by 0.10 eV (2%), and 10 at higher charges by 0.25 eV (5%), and at worst by 0.53 eV. About a tenth of charged sites have a potential that is centred away from the guest, and can be further off. VASP's r²SCAN, at the same structures, differed from 21 energies of solution by a mean of 0.04 eV (1.5%). A search twice as hard found a site over 0.1 eV lower for 16 of 81 charges, and ended that much higher for 3. Real films have rarer and deeper sites, and other defects, than a few small cells do, and their density may differ.", "film_alone": {"atoms_in_a_cell": {"Si": 46, "N": 32, "C": 26, "H": 28}, "density_g_per_cm3": 2.51, "r²SCAN_permittivity_at_Γ_as_a_median_of_three_cells": {"static": 7.48, "optical": 4.29}, "gap_at_Γ_eV": {"r²SCAN": 3.16, "r²SCAN+rVV10": 3.14, "PBEsol": 2.68, "HSE06": 3.91, "DD-PBE0": 4.5}, "flaws_summed_over_these_cells": {"N with 2 bonds": 1, "C with 5 bonds": 1, "Si with 5 bonds": 1, "N with 4 bonds": 1}}, "definitions": "An energy of solution is that of moving one atom from its own crystal (bcc Nb, relaxed in each semilocal method on a dense mesh), or from the vacuum, to the lowest site found in a cell. Any electrons go to or from the middle of that method's gap. A real contact sets another Fermi level, and each eV higher adds the charge × 1 eV, so a negative energy needn't mean that the metal dissolves. A charge is the whole cell's, and needn't be the guest's oxidation state. Its images are corrected by Kumagai and Oba's scheme. Charges from 0 to +4 were tried. A learned potential relaxed over 100 starts in a cell, in its voids and its bonds, and at each charge r²SCAN relaxed the lowest few and some others. In cell 1 r²SCAN also started from low sites found there for V. The guest replaces no atom, so a slow reaction with the film could end lower. A charge has values only if r²SCAN leaves no loose electron, hole or spin in the film in at least half of the cells, though the film's own bonds may take up or give a pair of electrons. A level under 0 or over the gap lies in a band. Two of the film's atoms count as bonded up to 0.33 Å over their covalent radii's sum, unless both are Si, Ge, B or P and they share two or more N, O or C neighbours. A bond is listed as broken or made only if their distance also changes by over 0.5 Å, and a metal's contacts with metals, Si or Ge aren't listed.", "stablest_charge_at_mid-gap": {"r²SCAN": "0", "r²SCAN+rVV10": "0", "PBEsol": "0", "HSE06": "0", "DD-PBE0": "0"}, "its_mean_energy_of_solution_eV": {"from_its_crystal": {"r²SCAN": -0.14, "r²SCAN+rVV10": -0.2, "PBEsol": 0.22}, "from_the_free_atom": {"r²SCAN": -6.56, "r²SCAN+rVV10": -6.96, "PBEsol": -7.48, "HSE06": -6.23, "DD-PBE0": -6.26}}, "references'_moments_μB": {"the_free_atom": 5.0}, "mean_charge_levels_over_the_valence_edge_eV": {"r²SCAN": {"+3/+2": 0.04}, "r²SCAN+rVV10": {"+4/+3": -0.57, "+3/+2": 0.06, "+2/+1": 0.67, "+1/0": 1.36}, "PBEsol": {"+4/+3": -0.63, "+3/+2": 0.0, "+2/+1": 0.48, "+1/0": 1.27}, "HSE06": {"+4/+3": 0.06, "+3/+2": 0.6, "+2/+1": 1.26, "+1/0": 1.78}, "DD-PBE0": {"+4/+3": 0.33, "+3/+2": 0.91, "+2/+1": 1.54, "+1/0": 2.09}}, "methods_agree_on": {"the_stablest_charge": true, "the_sign_from_its_crystal": false, "the_sign_from_the_free_atom": true}, "by_charge": {"0": {"mean_from_its_crystal_eV": {"r²SCAN": -0.14, "r²SCAN+rVV10": -0.2, "PBEsol": 0.22}, "mean_from_the_free_atom_eV": {"r²SCAN": -6.56, "r²SCAN+rVV10": -6.96, "PBEsol": -7.48, "HSE06": -6.23, "DD-PBE0": -6.26}, "r²SCAN_lowest_sites": {"cell 1": {"from_its_crystal_eV": -0.32, "film's_bonds_changed": {"broken": {"Si–N": 4, "Si–C": 2, "N–H": 1}, "made": {"Si–C": 1, "Si–H": 1, "Si–N": 3}}, "neighbours_Å": "N 1.79, H 1.82, H 2.19, N 2.19, C 2.36, Si 2.81", "guest's_Bader_charge_e": 1.94, "cell's_moment_μB": 1.0, "guest's_Hirshfeld_moment_μB": 0.17, "highest_filled_level": {"over_the_film's_valence_edge_eV": 1.08, "share_on_the_guest": 0.1}, "lowest_empty_level": {"over_the_film's_valence_edge_eV": 1.83, "share_on_the_guest": 0.15}, "atoms_within_3.6_Å_of_the_guest_xyz": "N -1.79 -0.10 0.02; H 0.25 0.44 1.75; H 1.55 1.45 0.55; N -0.09 1.29 -1.77; C 2.12 -0.36 -0.96; Si 0.14 2.58 0.64; Si -0.41 -2.11 -1.81; Si 1.53 0.93 -2.17; Si 2.89 1.06 -0.16; Si 2.08 -2.18 -0.79; N 1.26 -2.80 0.75; H -0.50 -1.33 2.86; Si -3.11 0.23 -0.98; H -1.99 2.07 1.62; C -1.63 2.90 1.00; Si -1.37 1.71 -2.80"}, "cell 2": {"from_its_crystal_eV": 0.04, "film's_bonds_changed": {"broken": {"Si–N": 3, "N–H": 1}, "made": {"Si–H": 1, "Si–N": 1}}, "neighbours_Å": "H 1.96, H 1.97, N 2.14, N 2.32, N 2.35, Si 2.48, C 2.58", "guest's_Bader_charge_e": 1.69, "cell's_moment_μB": 1.0, "guest's_Hirshfeld_moment_μB": 0.78, "highest_filled_level": {"over_the_film's_valence_edge_eV": 0.69, "share_on_the_guest": 0.25}, "lowest_empty_level": {"over_the_film's_valence_edge_eV": 1.85}, "atoms_within_3.6_Å_of_the_guest_xyz": "H 1.44 1.21 -0.57; H -0.28 1.71 -0.94; N 0.71 -2.01 -0.25; N -1.77 -1.31 0.74; N -0.79 -0.38 -2.18; Si 0.19 0.27 2.46; C 2.26 -0.28 1.21; Si -0.40 1.23 -2.42; Si 2.76 0.41 -0.39; Si -1.03 -2.62 -0.10; H -1.34 2.24 1.10; Si 1.58 -1.96 1.36; H -2.47 1.67 -0.16; C 0.42 -1.72 2.68; N 2.81 -0.88 -1.55; C -2.27 2.45 0.57; Si 1.93 -2.40 -1.46; N 1.32 1.23 -2.95; C -1.45 0.32 3.16; Si -0.69 -1.96 -2.89; Si -2.35 -1.14 2.42"}}}, "+1": {"mean_from_its_crystal_eV": {"r²SCAN+rVV10": 0.01, "PBEsol": 0.3}, "mean_from_the_free_atom_eV": {"r²SCAN+rVV10": -6.75, "PBEsol": -7.4, "HSE06": -6.06, "DD-PBE0": -6.09}, "r²SCAN_lowest_sites": {"cell 1": {"charge_correction_in_that_eV": 0.24, "film's_bonds_changed": {"broken": {"Si–N": 5, "Si–C": 2, "Si–H": 1}, "made": {"Si–C": 1, "Si–N": 3}}, "neighbours_Å": "N 1.79, H 1.82, N 2.14, C 2.34, Si 2.64, Si 2.69", "guest's_Bader_charge_e": 1.95, "cell's_moment_μB": 0, "highest_filled_level": {"over_the_film's_valence_edge_eV": -0.4, "share_on_the_guest": 0.06}, "lowest_empty_level": {"over_the_film's_valence_edge_eV": 1.8, "share_on_the_guest": 0.39}, "atoms_within_3.6_Å_of_the_guest_xyz": "N -1.78 -0.13 0.13; H 0.57 0.06 1.73; N -0.10 1.42 -1.60; C 2.17 -0.12 -0.86; H 0.62 -1.90 1.54; Si -0.32 -2.12 -1.55; Si 0.46 2.55 0.71; Si 1.52 1.18 -2.03; H -1.71 1.84 1.68; Si 2.76 1.30 0.06; C -1.38 2.70 1.09; N 0.94 -2.82 1.24; Si -3.14 0.23 -0.81; Si 2.48 -1.78 -1.21; H -0.56 -1.37 3.12; Si -1.40 1.74 -2.64"}, "cell 2": {"charge_correction_in_that_eV": 0.17, "film's_bonds_changed": {"broken": {"Si–N": 2, "Si–C": 2, "N–H": 1}, "made": {"Si–H": 1, "Si–N": 1}}, "neighbours_Å": "N 1.97, H 2.05, C 2.21, H 2.26, C 2.28, H 2.30, H 2.49, Si 2.49, H 2.52", "guest's_Bader_charge_e": 1.74, "cell's_moment_μB": 0, "highest_filled_level": {"over_the_film's_valence_edge_eV": -0.17, "share_on_the_guest": 0.31}, "lowest_empty_level": {"over_the_film's_valence_edge_eV": 1.13, "share_on_the_guest": 0.52}, "atoms_within_3.6_Å_of_the_guest_xyz": "N 1.01 0.10 1.69; H 0.84 0.43 -1.82; C 1.61 -1.44 -0.46; H 0.03 2.15 0.70; C -1.85 -0.64 1.18; H -1.98 0.99 -0.63; H 1.64 1.85 0.31; Si -1.43 -2.03 0.17; H -1.41 1.48 1.49; Si 2.30 -0.94 1.19; C -0.57 2.19 1.62; H -1.08 0.12 -2.66; Si 2.03 -0.70 -2.10; Si 0.38 1.28 2.88; C -2.87 1.17 -1.23; Si 0.92 -3.18 -0.42; C -0.27 -3.23 0.92; Si -1.55 -0.99 2.97; H -2.99 0.37 -1.95"}}}, "+2": {"mean_from_its_crystal_eV": {"r²SCAN": 1.03, "r²SCAN+rVV10": 0.9, "PBEsol": 1.16}, "mean_from_the_free_atom_eV": {"r²SCAN": -5.4, "r²SCAN+rVV10": -5.86, "PBEsol": -6.54, "HSE06": -5.37, "DD-PBE0": -5.38}, "r²SCAN_lowest_sites": {"cell 1": {"from_its_crystal_eV": 0.35, "charge_correction_in_that_eV": 0.91, "film's_bonds_changed": {"broken": {"Si–N": 4, "Si–H": 1, "Si–C": 1}, "made": {"Si–N": 2, "Si–H": 1, "Si–C": 1}}, "neighbours_Å": "N 1.94, N 2.02, N 2.30, N 2.35, N 2.77, N 2.89", "guest's_Bader_charge_e": 2.14, "cell's_moment_μB": 1.0, "guest's_Hirshfeld_moment_μB": 0.86, "lowest_empty_level": {"over_the_film's_valence_edge_eV": 0.27, "share_on_the_guest": 0.67}}, "cell 2": {"from_its_crystal_eV": 1.7, "charge_correction_in_that_eV": 0.92, "film's_bonds_changed": {"broken": {"Si–N": 3, "N–H": 1}, "made": {"Si–H": 1, "Si–N": 1}}, "neighbours_Å": "H 2.00, N 2.01, N 2.05, H 2.10, N 2.19, Si 2.86", "guest's_Bader_charge_e": 2.01, "cell's_moment_μB": 1.0, "guest's_Hirshfeld_moment_μB": 0.78, "lowest_empty_level": {"over_the_film's_valence_edge_eV": 0.58, "share_on_the_guest": 0.49}}}}, "+3": {"mean_from_its_crystal_eV": {"r²SCAN+rVV10": 2.41, "PBEsol": 2.51}, "mean_from_the_free_atom_eV": {"r²SCAN+rVV10": -4.35, "PBEsol": -5.2, "HSE06": -4.02, "DD-PBE0": -4.05}, "r²SCAN_lowest_sites": {"cell 1": {"charge_correction_in_that_eV": 1.68, "film's_bonds_changed": {"broken": {"Si–N": 2, "Si–C": 2}, "made": {"Si–C": 1, "Si–N": 3}}, "neighbours_Å": "H 1.97, N 2.16, C 2.17, N 2.19, N 2.30, C 2.73", "guest's_Bader_charge_e": 1.79, "cell's_moment_μB": 2.0, "guest's_Hirshfeld_moment_μB": 1.38, "highest_filled_level": {"over_the_film's_valence_edge_eV": 0.18, "share_on_the_guest": 0.48}, "lowest_empty_level": {"over_the_film's_valence_edge_eV": 1.39, "share_on_the_guest": 0.47}, "atoms_within_3.6_Å_of_the_guest_xyz": "H 0.86 1.76 -0.21; N 0.37 0.04 2.12; C -0.82 1.28 -1.55; N -2.14 -0.47 -0.06; N 0.90 -0.67 -2.01; H 2.54 0.15 0.37; H 0.02 1.79 -2.01; C -0.58 -2.63 -0.42; Si -1.99 -1.67 -1.18; Si -0.52 0.04 -2.83; Si 0.91 -2.43 -1.45; Si -1.02 -0.38 3.00; H 1.14 -2.04 2.23; Si 1.32 3.10 -0.79; Si 1.27 1.20 3.00; N 2.08 2.18 1.83; Si 3.12 1.48 0.74; H 3.39 -0.31 -1.05; Si -3.54 0.38 -0.20; Si -0.64 -3.19 1.48"}, "cell 2": {"from_its_crystal_eV": 3.32, "charge_correction_in_that_eV": 1.72, "film's_bonds_changed": {"broken": {"Si–N": 1, "N–H": 1}, "made": {"Si–C": 1}}, "neighbours_Å": "H 1.75, N 1.94, N 2.12, N 2.23, N 2.49, N 2.60, N 2.61", "guest's_Bader_charge_e": 2.36, "cell's_moment_μB": 0, "lowest_empty_level": {"over_the_film's_valence_edge_eV": 0.33, "share_on_the_guest": 0.58}}}}, "+4": {"mean_from_its_crystal_eV": {"r²SCAN": 4.68, "r²SCAN+rVV10": 4.55, "PBEsol": 4.48}, "mean_from_the_free_atom_eV": {"r²SCAN": -1.75, "r²SCAN+rVV10": -2.21, "PBEsol": -3.23, "HSE06": -2.12, "DD-PBE0": -2.13}, "r²SCAN_lowest_sites": {"cell 1": {"from_its_crystal_eV": 3.17, "charge_correction_in_that_eV": 3.1, "film's_bonds_changed": {"broken": {"Si–N": 2, "Si–C": 2}, "made": {"Si–C": 1, "Si–N": 3}}, "neighbours_Å": "H 2.03, N 2.07, N 2.08, C 2.16, N 2.26, C 2.60", "guest's_Bader_charge_e": 2.05, "cell's_moment_μB": 1.0, "guest's_Hirshfeld_moment_μB": 0.79, "highest_filled_level": {"over_the_film's_valence_edge_eV": -1.01, "share_on_the_guest": 0.59}, "lowest_empty_level": {"over_the_film's_valence_edge_eV": 0.11, "share_on_the_guest": 0.46}, "atoms_within_3.6_Å_of_the_guest_xyz": "H 0.94 1.79 -0.17; N 0.44 0.15 2.01; N -2.04 -0.41 -0.13; C -0.71 1.34 -1.54; N 0.98 -0.59 -1.95; C -0.50 -2.52 -0.43; H 0.15 1.82 -1.97; H 2.66 0.20 0.38; Si -1.94 -1.65 -1.24; Si -0.43 0.12 -2.86; Si 1.00 -2.39 -1.46; Si -0.94 -0.30 2.96; H 1.25 -1.97 2.23; Si -0.56 -3.13 1.47; Si -3.46 0.46 -0.24; Si 1.37 1.28 2.98; Si 1.41 3.15 -0.79"}, "cell 2": {"from_its_crystal_eV": 6.18, "charge_correction_in_that_eV": 3.3, "film's_bonds_changed": {"broken": {"Si–N": 3}, "made": {"Si–N": 1}}, "neighbours_Å": "N 1.99, N 1.99, H 2.05, N 2.15, Si 2.81, C 2.83", "guest's_Bader_charge_e": 2.0, "cell's_moment_μB": 1.0, "guest's_Hirshfeld_moment_μB": 0.75, "lowest_empty_level": {"over_the_film's_valence_edge_eV": -0.61, "share_on_the_guest": 0.35}}}}}, "doubts": ["Some of these results are doubtful; see the notes after them."], "notes_on_the_results": {"doubts": ["No lower charge than the stablest was tried.", "At charge 0 in cell 1, the guest binds to or undoes a flaw of the cell's own (N with 2 bonds), which may hold some of the charge, and may be rarer in a real film.", "At charge 0 in cell 1, a site that was lower only by the film's own settling was passed over.", "At charge 0 in cell 2, the guest binds to or undoes a flaw of the cell's own (N with 4 bonds, Si with 5 bonds), which may hold some of the charge, and may be rarer in a real film.", "At charge +1 in cell 1, the guest binds to or undoes a flaw of the cell's own (N with 2 bonds), which may hold some of the charge, and may be rarer in a real film.", "At charge +1 in cell 1, a site that was lower only by the film's own settling was passed over.", "At charge +1 in cell 2, the guest binds to or undoes a flaw of the cell's own (N with 4 bonds), which may hold some of the charge, and may be rarer in a real film.", "At charge +2 in cell 1, the guest binds to or undoes a flaw of the cell's own (C with 5 bonds, N with 2 bonds), which may hold some of the charge, and may be rarer in a real film.", "At charge +2 in cell 2, the guest binds to or undoes a flaw of the cell's own (N with 4 bonds, Si with 5 bonds), which may hold some of the charge, and may be rarer in a real film.", "At charge +2 in cell 2, the charge may only just stay at the guest, as it didn't in the search's first look, which can have been at another site.", "At charge +3 in cell 1, the guest binds to or undoes a flaw of the cell's own (N with 2 bonds), which may hold some of the charge, and may be rarer in a real film.", "At charge +4 in cell 1, the guest binds to or undoes a flaw of the cell's own (N with 2 bonds), which may hold some of the charge, and may be rarer in a real film.", "At charge +4 in cell 2, the guest binds to or undoes a flaw of the cell's own (N with 4 bonds, Si with 5 bonds), which may hold some of the charge, and may be rarer in a real film."]}, "run_times": ["the guest's starting places, by geometry alone, 2 runs: 11 to 12 s each on 4 vCPUs (AMD EPYC 9755).", "relaxations with a learned potential, and not DFT, 20 runs (133 atoms): 3 to 29 s each on one shared H100.", "relaxations at each charge, in r²SCAN at the searches' cutoff, in our DFT code, 2 runs (133 atoms): 216 to 226 s each on one H100.", "relaxations at each charge, in r²SCAN at the searches' cutoff, in our DFT code, 7 runs (133 atoms): 137 to 1,686 s each on 4 vCPUs (AMD EPYC 9755).", "relaxations of the film with the guest taken out, in r²SCAN at the searches' cutoff, in our DFT code, 6 runs (132 atoms): 120 to 640 s each on 4 vCPUs (AMD EPYC 9755).", "single points in r²SCAN, with the search for lower states, in our DFT code, 5 runs (132 atoms): 74 to 351 s each on 8 vCPUs (AMD EPYC 9755).", "single points in r²SCAN, then r²SCAN+rVV10, then PBEsol, with the search for lower states, in our DFT code, 12 runs (132 to 133 atoms): 62 to 406 s each on 8 vCPUs (AMD EPYC, AMD EPYC 9755).", "single points in HSE06, then DD-PBE0, with the search for lower states, in our DFT code, 2 runs (132 atoms): 12 s each on one H200.", "single points in HSE06, then DD-PBE0, with the search for lower states, in our DFT code, 10 runs (133 atoms): 25 to 50 s each on one H100.", "the free atom in r²SCAN, in our DFT code (1 atoms): 62 s on 8 vCPUs (AMD EPYC).", "the free atom in r²SCAN+rVV10, in our DFT code (1 atoms): 88 s on 8 vCPUs (AMD EPYC).", "the free atom in PBEsol, in our DFT code (1 atoms): 135 s on 8 vCPUs (AMD EPYC).", "the free atom in HSE06, in our DFT code (1 atoms): 79 s on 8 vCPUs (AMD EPYC).", "the free atom in DD-PBE0, in our DFT code (1 atoms): 191 s on 8 vCPUs (Intel Xeon Platinum 8259CL).", "the guest's own crystal, relaxed in r²SCAN, in our DFT code (1 atoms): 11 s on 8 vCPUs (AMD EPYC).", "the guest's own crystal, relaxed in r²SCAN+rVV10, in our DFT code (1 atoms): 13 s on 8 vCPUs (AMD EPYC).", "the guest's own crystal, relaxed in PBEsol, in our DFT code (1 atoms): 10 s on 8 vCPUs (AMD EPYC)."]}